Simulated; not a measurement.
{"formula": "YZrFe2Ge2C", "space_group": "Cm", "property": "Bader charges", "method": {"name": "r²SCAN, with Bader's analysis of the density", "program": "our DFT code", "known_error": "In our tests on over 100 crystals, our DFT code's and VASP's mean charges of an element differed by 0.01 e in the median, and by about 0.3 e at most, in perchlorates, where our DFT code's match a calculation with all the electrons."}, "notes": ["A Bader charge is not an oxidation state: in a salt it's usually smaller, and in an alloy it also counts how the atoms share the space.", "Our own script averages the atoms' charges, and gives any maximum of the density on a bond between two like atoms of a non-metal or metalloid to those atoms.", "Electrons between the atoms, as in an electride, count as an atom's unless the density has a maximum there.", "The remaining notes are on the crystal's structure and ground state.", "r²SCAN puts the magnetic metals Cr, Fe and Co too low in energy beside many of their compounds, so one that has been made can seem unstable, most of all where that element is among its competing phases.", "A non-collinear magnetic order, of which none was calculated, may be lower.", "r²SCAN can give a metal moments that are too large, or that the real one lacks, and can choose the wrong order."], "caution": "The crystal's structure or ground state is in some doubt; see the notes after the results.", "values": {"mean_charges_e": {"Y": 1.68, "Zr": 1.69, "Fe": 0.25, "Ge": -1.08, "C": -1.72}, "mean_basin_volumes_Å3": {"Y": 14.3, "Zr": 14.4, "Fe": 12.5, "Ge": 21.1, "C": 13.6}}, "structure": {"cell": {"a": 10.491, "b": 3.712, "c": 6.834, "beta": 124.75}, "sites": [["Y", "2a", 0, 0, 0], ["Zr", "2a", 0.1247, 0, 0.5672], ["Fe", "2a", 0.3623, 0, 0.2076], ["Fe", "2a", 0.766, 0, 0.3656], ["Ge", "2a", 0.4155, 0, 0.6139], ["Ge", "2a", 0.7063, 0, 0.9483], ["C", "2a", 0.5691, 0, 0.3075]], "relaxed_in": "r²SCAN", "starting_structure": "a calculated one from the Open Quantum Materials Database"}, "ground_state": {"method": "r²SCAN", "program": "our DFT code", "energy_above_hull_meV_per_atom": 84, "magnetic_order": "antiferromagnetic"}, "notes_on_the_results": {"notes": ["The remaining notes are on the crystal's structure and ground state.", "Against the structure on which the magnetic orders were first compared, the lowest one's relaxation strains the crystal by up to 3.0% and shifts atoms by up to 0.09 Å."]}, "run_times": {"this_property": ["Our DFT code, r²SCAN single point with Bader charges (14 atoms, 480 k-points, spin-polarised): 70 s on 16 vCPUs (AMD EPYC)."]}}